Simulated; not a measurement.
{"formula": "Ti2NiZn3", "space_group": "P6/mmm", "property": "magnetic ordering temperature, exchange couplings and magnons", "method": {"name": "r²SCAN linear response, with a classical Monte Carlo", "program": "The DFT code and UppASD 6.0.2"}, "notes": ["The spins are turned slightly, with all the electrons free to relax, and the energy is mapped on E = −Σ J e·e over pairs of unit vectors, so a positive J favours parallel spins.", "The model leaves out anisotropy, which can hold a collinear order against a small gain.", "The Curie–Weiss temperature is much rougher than an ordering temperature, and can have the wrong sign where couplings compete.", "A coupling's neighbours are the number of such pairs that an atom of its first site has, on average.", "An element's sites are numbered as they come in the structure.", "The remaining notes are on the crystal's structure and ground state.", "r²SCAN can give a metal moments that are too large, or that the real one lacks, and can choose the wrong order."], "caution": "Some of these results are doubtful; see the notes after them.", "values": {"curie_temperature_K": null, "mean_field_temperature_K": null, "curie_weiss_temperature_K": 126, "model_keeps_the_order": false, "magnon_bandwidth_meV": null, "mean_spins_with_what_they_induce_μB": {"Ti1": 1.03, "Ti2": 0.78}, "chief_couplings": [{"pair": "Ti1–Ti1", "distance_Å": 2.79, "neighbours": 2, "spins": "parallel", "J_meV": 27.7}, {"pair": "Ti1–Ti1", "distance_Å": 5.57, "neighbours": 2, "spins": "parallel", "J_meV": -4.0}, {"pair": "Ti2–Ti2", "distance_Å": 2.79, "neighbours": 2, "spins": "parallel", "J_meV": 21.5}, {"pair": "Ti2–Ti2", "distance_Å": 4.2, "neighbours": 4, "spins": "parallel", "J_meV": 1.1}, {"pair": "Ti2–Ti2", "distance_Å": 5.04, "neighbours": 8, "spins": "parallel", "J_meV": -0.5}, {"pair": "Ti2–Ti2", "distance_Å": 5.57, "neighbours": 2, "spins": "parallel", "J_meV": -2.7}, {"pair": "Ti1–Ti2", "distance_Å": 4.2, "neighbours": 6, "spins": "opposed", "J_meV": -4.6}]}, "structure": {"cell": {"a": 8.394, "c": 2.786}, "sites": [["Ti", "1a", 0, 0, 0], ["Ti", "3f", 0.5, 0, 0], ["Ni", "2d", "1/3", "2/3", 0.5], ["Zn", "6m", 0.1683, 0.3366, 0.5]], "relaxed_in": "r²SCAN", "starting_structure": "a calculated one from the Alexandria database"}, "ground_state": {"method": "r²SCAN", "program": "dft", "energy_above_hull_meV_per_atom": 96, "magnetic_order": "ferrimagnetic"}, "notes_on_the_results": {"notes": ["In this calculation it is a metal. The moment on Ni (0.27 μB) counts as induced, and not as a spin. Induced moments are by Hirshfeld's partitioning.", "All of one atom's couplings add up to: Ti1 +78.6, Ti2 +41.4 meV. In such a sum each counts as positive where it favours this order. The model fades them out between 12 and 24 Å, and each sum is of the faded ones, though the chief couplings are given whole. In the model, parallel spins lie 9.9 meV per spin above this order, with the structure held.", "Cooled in UppASD, the model ends in a spiral or canted state, 1.2 meV per spin below this order. That gain is 4.4% of the cooled state's energy. In that state the Ti2–Ti2 pairs at 2.79 Å that are parallel in this order have a mean cosine of +0.67, and the Ti2–Ti2 pairs at 8.36 Å that are parallel in this order have a mean cosine of −0.81.", "In a classical Monte Carlo (UppASD) the cooled state orders at 115 K, against 245 K in mean field. Since that state isn't the collinear order that was calculated, neither of its temperatures is given as a value. Couplings from small turns may not hold so far from the calculated order, so they suggest only that turning some spins would lower it. Moments this small change their size as they turn, which the model leaves out, so the temperatures may be wrong by a factor of two or more. In a ferrimagnet the Curie–Weiss temperature describes only the susceptibility far above the transition, and says little about the transition itself.", "The response is on a k-mesh of 648 points, with a smearing of 0.1 eV.", "A metal's distant couplings converge slowly. In our test on 142 metals of up to 16 atoms, by the force theorem, a k-mesh 1.5 times as fine, with the couplings faded out by 36 Å, changed the mean-field temperature by a median 1%. It changed those stiffnesses and magnon speeds that we would give as values by a median 3%, and one in ten by over 14%, and it reversed the order's stability against small turns in 9 of the metals."]}, "run_times": {"this_property": ["r²SCAN single point (12 atoms, 160 k-points, spin-polarised, light settings): 13 s on 4 vCPUs (AMD EPYC).", "r²SCAN single point with exchange couplings (12 atoms, 648 k-points, spin-polarised): 12 min on 16 vCPUs (Intel Xeon).", "UppASD, classical Heisenberg Monte Carlo temperature scan with the model's ground state (4 spins and 2,768 couplings per cell, supercells of some thousands of spins): 8.7 min on 4 vCPUs (AMD EPYC).", "Together these used 3.8 vCPU-hours."]}}